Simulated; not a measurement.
{"formula": "BaRhPdAs2", "space_group": "I-4m2", "property": "Bader charges", "method": {"name": "r²SCAN, with Bader's analysis of the density", "program": "our DFT code", "known_error": "In our tests on over 100 crystals, our DFT code's and VASP's mean charges of an element differed by 0.01 e in the median, and by about 0.3 e at most, in perchlorates, where our DFT code's match a calculation with all the electrons."}, "notes": ["A Bader charge is not an oxidation state: in a salt it's usually smaller, and in an alloy it also counts how the atoms share the space.", "Our own script averages the atoms' charges, and gives any maximum of the density on a bond between two like atoms of a non-metal or metalloid to those atoms.", "Electrons between the atoms, as in an electride, count as an atom's unless the density has a maximum there."], "structure": {"cell": {"a": 4.267, "c": 12.208}, "sites": [["Ba", "2a", 0, 0, 0], ["Rh", "2c", 0, 0.5, 0.25], ["Pd", "2d", 0, 0.5, 0.75], ["As", "4e", 0, 0, 0.3528]], "relaxed_in": "r²SCAN", "starting_structure": "a calculated one from the Alexandria database"}, "values": {"mean_charges_e": {"Ba": 1.34, "Rh": -0.27, "Pd": -0.26, "As": -0.4}, "mean_basin_volumes_Å3": {"Ba": 26.9, "Rh": 19.4, "Pd": 18.9, "As": 23.0}}, "ground_state": {"method": "r²SCAN", "program": "our DFT code", "energy_above_hull_meV_per_atom": 61, "magnetic_order": "none"}, "run_times": {"this_property": ["Our DFT code, r²SCAN single point with Bader charges (5 atoms, 800 k-points): 23 s on 4 vCPUs (AMD EPYC)."]}}